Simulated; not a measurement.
{"formula": "BeSiN2", "space_group": "Pna2_1", "property": "point defect", "of": {"defect": "Be on Si's site"}, "method": {"name": "r²SCAN supercell at one k-point, searched from several starting structures in PBEsol, corrected for its size, and set against HSE06's band edges", "program": "VASP 6.6.1, with our DFT code for the band edges and the permittivity, and pydefect 0.10.1 for the correction", "known_error": "This sort of defect wasn't checked systematically, but donors' levels deeper than 0.1 eV were 0.4 eV from measured ones on average, and anion vacancies' 0.6 eV, and localised holes were up to 0.8 eV too deep; formation energies were 0.5 eV off for Schottky and Frenkel pairs, nearly all in halides, and a like calculation of neutral oxygen vacancies was 0.8 eV off."}, "notes": ["Charges from +4 to −2 were calculated, in a supercell of 128 atoms whose images lie 11.0 Å apart. There, at one mean-value k-point, away from Γ, VASP relaxed 23 defect structures with PBEsol, and then, with r²SCAN, the best at each charge that the defect held. A relaxation stops, often at its first step in the second functional, once it is predicted to gain under 4 meV more in the first or 8 meV in the second, and that gain is counted. One that runs out of steps may have up to 50 meV left. The size correction (after Kumagai and Oba) uses a static permittivity of 8.0 to 9.1 by axis.", "This Be has no valence electron left to give once the defect's charge is −2, so at +2 the further holes are on the host's atoms, some of which may have formed a new bond. Only the nearest neighbours are listed, so longer bonds may be left out. HSE06 often makes so wide a gap too narrow, by a few tenths of an eV or, in the widest, by over 2 eV, so levels may lie further from one edge or both than is given, and one just inside the true gap may be missed. The edges' error also passes into the formation energies of charged states, and of those with a shallow or localised carrier.", "The remaining notes are on the crystal's structure and ground state.", "The gap in r²SCAN is typically 20 to 30% too narrow, by our tests."], "caution": "Some of these results are doubtful; see the notes after them.", "structure": {"cell": {"a": 4.971, "b": 5.741, "c": 4.673}, "sites": [["Be", "4a", 0.083, 0.1253, 0], ["Si", "4a", 0.0851, 0.6251, -0.0003], ["N", "4a", 0.0847, 0.1281, 0.3795], ["N", "4a", 0.0791, 0.6221, 0.374]], "relaxed_in": "r²SCAN", "starting_structure": "a measured one from the Crystallography Open Database"}, "values": {"host_band_gap_eV": 6.5, "stable_charges": null, "transition_levels": [{"charges": "0/-1", "above_valence_band_eV": null, "below_conduction_band_eV": null}, {"charges": "-1/-2", "above_valence_band_eV": 2.19, "below_conduction_band_eV": 4.31, "kind": "hole localised at the defect"}], "formation_energy_with_fermi_level_at_valence_band_top_eV": {"0": null, "-1": 5.41, "-2": 7.6}, "formation_energy_with_fermi_level_in_mid_gap_eV": 1.09, "growth_for_these_energies": {"favours_the_defect": "most", "chemical_potentials_from_elements_at_0_K_eV": {"Be": -1.34, "Si": -2.19}, "in_equilibrium_with": ["N₂ gas at 1000 K and 1 bar", "solid Be₃N₂ from the Materials Project"]}, "opposite_growth": {"chemical_potentials_from_elements_at_0_K_eV": {"Be": -1.11, "Si": 0.0}, "in_equilibrium_with": ["elemental Si", "solid Si₃N₄ from the Materials Project"], "adds_to_formation_energy_eV": 1.95}, "unpaired_electrons": {"-1": 1, "-2": 0}, "capture_of_a_carrier": {"charge_before": -1, "captures": "electron", "zero_phonon_line_eV": 4.31, "relaxation_energy_eV": 1.11, "mean_phonon_energy_meV": 86, "huang_rhys_factor": 12.9, "classical_barrier_to_nonradiative_capture_eV": 2.3, "emission_peak_if_radiative_eV": 3.2, "emission_width_at_300_K_eV": 0.75}}, "ground_state": {"method": "r²SCAN", "program": "our DFT code", "energy_above_hull_meV_per_atom": 0, "magnetic_order": "none"}, "notes_on_the_results": {"notes": ["Aligned by the mean electrostatic potential, HSE06's valence-band top lies 0.68 eV below r²SCAN's, and its conduction-band bottom 0.02 eV above r²SCAN's, whose gap is 5.80 eV with the supercell's settings. Unless it is said below, a deep level stays put while those edges move, so its depth changes by that edge's shift.", "At the level (−1/−2) the hole is localised on a single N (one with 3 Be and 1 Si neighbours). Its energy is taken from the orbital that it empties, in the distorted cell with that orbital filled, since r²SCAN would spread it out, and moves with the valence-band top from r²SCAN to HSE06.", "At a charge of −2, it has 4 N at 1.75 to 1.78 Å, where Si had 4 N at 1.74 Å. At a charge of +2, it has 3 N at 1.55 to 1.62 Å, where Si had 4 N at 1.74 Å, and lies 0.6 Å off the site, and one N atom has moved 1.3 Å off its site. At a charge of +3, with one unpaired electron and 48% of the atoms' spin on one N, it has 3 N at 1.54 to 1.62 Å, where Si had 4 N at 1.74 Å, and lies 0.6 Å off the site, and one N atom has moved 1.8 Å off its site. At a charge of −1 the defect has the localised hole. 60% of its orbital is on one N, with 6% on another N nearby. The first N's bond to Si, of 1.68 Å, lengthens by 0.04 Å, and its 3 bonds to Be, of 1.69 to 1.76 Å, lengthen by between 0.03 and 0.43 Å. The N moves 0.21 Å relative to those neighbours.", "At a charge of −1 the defect can capture an electron from the conduction-band bottom, which frees 4.31 eV. The atoms then move, by 1.2 amu^½ Å in mass-weighted distance, and give 1.11 eV to phonons, so the emission peaks at 3.20 eV. Of that relaxation, 0.21 eV is the correction for the cell's size, mostly for the ions' polarisation beyond it. The motion and its forces are only those within the cell. By the forces that set off that motion, the phonons' mean energy is 86 meV, and so the Huang–Rhys factor is 13. That makes the band 0.73 eV wide at half its height in the cold, and 0.75 eV at 300 K. The two states' parabolas cross 2.3 eV up, which is the classical barrier to capture without light. Any error in HSE06's gap passes into these energies. Stiff modes rule the phonons' mean energy, so the Huang–Rhys factor is a lower bound. In our tests in GaN, this method's emission peaks were 0.15 to 0.9 eV too low.", "These further numbers aren't settled. States at a charge of +1 and 0 aren't counted, since this method can't put a further, loosely held hole on the same footing as the trapped first one. If they are counted, then by r²SCAN's own states, at +4, +3, +2, +1, 0, −1 and −2, without the trapped one, (+2/0) lies 0.56 eV above the valence-band top, (0/−1) lies 0.94 eV above the valence-band top and the metastable (+2/+1) lies 1.82 eV above the valence-band top. A carrier in a wide orbital is counted from its band edge there, and moves with it from r²SCAN to HSE06. The energy of so spread a hole depends on the cell. At its one k-point, the perfect crystal's highest filled level lies 0.07 eV below the valence-band top.", "By this method a hole also traps itself in the perfect crystal, by 0.15 eV, so no more than the rest of its depth binds it to the defect. Whether a charge more positive than 0 is stable isn't known, since that turns on an energy that this method can't give.", "These numbers aren't settled, and are only for information. The charges that came out stable are +3, +2, −1 and −2. With the Fermi level at the valence-band top, the formation energy came out at 4.03 eV at a charge of +4, 3.10 eV at +3, 3.57 eV at +2 and 5.22 eV or less at 0. A bound isn't a run's energy, but that of the next charge with a weakly bound carrier added. Counted from the valence-band top, the runs put the level (+3/+2) at 0.47 eV and the level (+2/−1) at 0.61 eV.", "N₂ is taken as no richer than at 1000 K and 1 bar, and all else is at 0 K. With the Fermi level less than 2.70 eV below the conduction-band bottom its energy is below zero, so it would form until it had pushed the Fermi level back."]}, "run_times": {"this_property": ["Our DFT code, r²SCAN single point (16 atoms, 72 k-points): 4 s on 4 vCPUs (AMD EPYC).", "Our DFT code, HSE06 single point with band energies (16 atoms, 54 k-points, bands at 3 k-points): 18 s on 16 vCPUs (AMD EPYC).", "Our DFT code, r²SCAN single point with band energies (16 atoms, 180 k-points, bands at 4 k-points): 16 s on 4 vCPUs (AMD EPYC).", "Our DFT code, r²SCAN DFPT Γ-point phonons, permittivity and Born charges with their ground state (16 atoms, 72 k-points, further k-points of its own for the field's response): 11 s on 16 vCPUs (AMD EPYC).", "pydefect, finite-size charge corrections, 29 runs: 2 to 5 s each on 4 vCPUs, summing to 69 s.", "Its runs, timed or not, include those on the perfect crystal, and any on an element, but not those behind its hull of competing phases."]}}